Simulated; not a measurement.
{"formula": "NiPt", "space_group": "Cm", "property": "magnetic moments under pressure", "method": {"name": "r²SCAN, from cells of slightly less and more volume with the shape and atoms relaxed, at 0 K", "program": "dft", "known_error": "In our tests of r²SCAN on three strongly magnetic metals, the net moment's fall with pressure was within 12% of the measured one in two of them, but three times too small in YFe₂, and in 29 crystals whose d ln m/d ln V was 1 or more, another meta-GGA found no magnetic order in half, and typically differed by a factor of two in the rest."}, "notes": ["The values leave out spin–orbit coupling.", "The remaining notes are on the crystal's structure and ground state.", "r²SCAN can give a metal moments that are too large, or that the real one lacks, and can choose the wrong order."], "caution": "The crystal's structure or ground state is in some doubt; see the notes after the results.", "structure": {"cell": {"a": 8.807, "b": 2.705, "c": 7.324, "beta": 114.31}, "sites": [["Ni", "2a", 0, 0, 0], ["Ni", "2a", 0.0038, 0, 0.4948], ["Ni", "2a", 0.3452, 0, 0.1724], ["Pt", "2a", 0.344, 0, 0.6644], ["Pt", "2a", 0.6618, 0, 0.3167], ["Pt", "2a", 0.6761, 0, 0.8504]], "relaxed_in": "r²SCAN", "starting_structure": "a calculated one from the Alexandria database"}, "values": {"log_moment_slope_with_log_volume": 0.87, "hydrostatic_bulk_modulus_GPa": 215}, "ground_state": {"method": "r²SCAN", "program": "dft", "energy_above_hull_meV_per_atom": 39, "magnetic_order": "ferromagnetic"}, "notes_on_the_results": {"notes": ["With 2% less and more volume (steps of 0.02 in ln V), and the shape and atoms relaxed, in the same magnetic order, the pressure changes by +4.52 and −4.07 GPa, which is a bulk modulus of 215 GPa. Each 1% of volume changes a by 0.34%, b by 0.28% and c by 0.44%, and the angles too.", "The integral of the spin density's size, which is 0.72 μB per atom, changes by −1.69% when squeezed and by +1.77% when stretched, so d ln m/d ln V is 0.87. The net moment changes by −0.018 and +0.019 μB per formula unit.", "The remaining notes are on the crystal's structure and ground state.", "The crystal's relaxation moved far from the starting structure.", "The crystal lies 39 meV per atom above another structure of this formula, one from the Materials Project in space group P4/mmm."]}, "run_times": {"this_property": ["r²SCAN relaxation in a fixed cell, 9 runs (6 atoms, 1,200 k-points, spin-polarised): from 56 s (2 steps) to 2.2 min (4 steps) on 16 vCPUs, summing to 14 min."]}}